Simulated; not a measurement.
{"film": "amorphous In–Ga–Zn oxide (In:Ga:Zn = 4:1:1)", "defect": "one added H", "method": "Plane-wave PAW DFT in VASP 6.6.1, with the potentials In_d, Ga_d_GW, Zn, O and H, at 450 eV, in a periodic amorphous cell of about 72 metal atoms, made self-consistent at the one k-point (¼, ¼, ¼). Each run begins with a rough one in PBEsol, which in a charged cell gives a BRMIX warning, as it starts from neutral atoms. Every run is a single point at a structure that r²SCAN relaxed in our DFT code, in a cell that a learned potential had quenched. A defect's structure is a minimum from a search about one site. It needn't be the lowest there, nor its charge the stable one. The cell has one defect for about 100 O, and a uniform background cancels any charge. Its O are matched to the perfect film's by the least movement, which also names any vacant site, and a distance from the defect is from the nearest of that site and its H. r²SCAN and LAK are meta-GGAs, and HSE06 is a screened hybrid. A shift is a core electron's binding energy, as XPS sees it, less its element's mean in the perfect cell. An initial-state shift has no hole, and is that of the depth of r²SCAN's 1s level, for the metals too. A shift with the hole comes from the cost in total energy of taking an electron from one atom's O 1s, In 3d, Ga 2p or Zn 2p shell and out of the cell, while the valence electrons relax, without spin, and the atoms and the other core electrons are held. That cost less the 1s level's depth is set against its mean over eight O, or two atoms of that metal, drawn at random from the perfect cell, and the difference is added to the initial-state shift. A defect's cell is aligned with the perfect one on the levels of the half of the atoms that lie furthest from the defect. The atoms described are any hydroxyl's O, the nearest metal to any H on metal and, where electrons are trapped, the nearby metal or pair of metals whose spheres gain most s electrons in r²SCAN. Beside an H, those must also match the metals that hold the electrons in our DFT code. If that leaves no O or no metal, the most changed one is added, which is that within 4 Å whose 1s level the defect moves most, up or down. In, Ga and Zn count as bonded to O within 2.65, 2.35 and 2.5 Å, and to H within 2.45, 2.2 and 2.25, and H to O within 1.3.", "film's_making": "The film is modelled by 7 cubic, periodic and stoichiometric cells of 174 atoms, with no surface and no hydrogen of their own. A learned potential cooled each from a melt, at 10 K/ps from 1,900 to 700 K, at no pressure. 1 more of this film's cells was dropped for beginning to crystallise. r²SCAN relaxed the cells to zero pressure, though a cube keeps a shear stress of about 1 GPa, and aged them: it put a vacancy (neutral, and +2) or a proton at each O, or a hydride beside each metal atom, relaxed, undid that and relaxed again, and kept any form that was over 0.04 eV lower with no O–O or metal–metal bond. A wider search can still find lower ones. A sputtered or ALD film isn't made so, and its structure may differ.", "known_errors": "An initial-state shift can have the wrong sign beside a defect: in our first 450 or so defects, r²SCAN's hole added 0.4 to 1.0 eV at a hydroxyl, and took 0.3 to 1.0 eV from a metal with trapped electrons, 0.2 ± 0.1 from a hydride's metal and 0.1 ± 0.2 from an O beside a vacancy. Beside a charged defect that was alone, with no free carriers, the shifts would be roughly 0.2 eV higher for each positive charge and lower for each negative one, which can be 100% of them, and that isn't added. The few drawn atoms leave the zero of the shifts with a hole unsure by about 0.04 eV, or 8% of a shift of 0.5 eV. In five defects' cells, a cutoff of 600 eV or four k-points moved r²SCAN's shifts by at most 0.01 eV, or 2% of their mean size. Between gases, such shifts were within about 5% of those of PySCF with all electrons, though each metal had only two or three gases. No larger cell was tried, and no second code has repeated a film.", "lab_check": "Against hydroxyls' measured O 1s shifts in eight crystalline hydroxides and oxyhydroxides, r²SCAN's were 14% (0.16 eV) off on average, mostly too small, which passes our bar of 25%. LAK's and HSE06's were 12% off. In amorphous InGaZnO₄, ZnGa₂O₄ and ZnAl₂O₄, seven separations of O 1s from a metal's line, less the same in that metal's own oxide, were 92% (0.23 eV) off in r²SCAN, which misses that bar, though the sources themselves scatter by 0.1 to 0.3 eV. The shifts of metal–metal bonds in GaSe and InSe had the right sign and were 33% too small, but are too few for a test. No shift at a vacancy or a hydride was checked.", "series": "XPS shifts: added H atoms in amorphous In–Ga–Zn oxide (In:Ga:Zn = 4:1:1)", "cell": {"name": "cell 2, site 136", "atoms_with_no_defect": "In48 Ga12 Zn12 O102", "side_Å": 13.23, "film's_density_g/cm³": 6.37}, "charge": "+1", "hydrogen_is": "a hydroxyl", "atoms_within_4_Å_of_the_defect_or_described_below,_by_their_numbers_in_this_cell,_xyz_in_Å": "H 174: 0.00 0.00 0.00; O 113: 0.39 -0.44 0.79; O 135: -0.13 0.46 -1.75; Ga 54: -0.58 2.13 -1.10; O 132: 0.22 2.44 0.51; In 8: 1.42 -2.07 -0.29; In 2: 1.40 1.13 1.79; Zn 65: -1.43 -1.75 1.51; O 161: -2.68 -0.22 1.19; O 148: -2.37 1.80 -0.96; O 110: 0.03 -3.03 1.03; O 126: 2.90 -0.80 -1.19; In 35: 1.69 0.24 -2.79; O 136: 1.08 -1.85 -2.63; In 30: -1.75 0.00 -3.00; Ga 49: -3.63 0.41 -0.37; O 96: 3.02 2.02 0.84; O 87: -3.23 -0.71 -1.79; O 137: 2.74 1.86 -2.10", "about_this_form": ["A wider search in r²SCAN has since found a lower form at this site and charge."], "atoms": [{"line": "O 1s of atom 113", "is": "a hydroxyl's O", "neighbours_(and_how_many_O_each_metal_has)": "In at 2.12 Å (5 O), In at 2.21 Å (6 O), Zn at 2.36 Å (5 O); H at 0.984 Å", "from_the_defect_Å": 0.98, "in_the_perfect_film": "Zn at 1.96 Å (4 O), In at 2.02 Å (5 O), In at 2.12 Å (6 O)", "moved_from_there_Å": 0.24, "initial-state_shift_in_r²SCAN_eV": 1.24, "of_which_the_change_from_the_perfect_film_eV": 1.56, "shift_with_the_hole_eV": {"r²SCAN": 1.73, "LAK": 1.84, "HSE06": 1.78}}, {"line": "In 3d of atom 2", "is": "the most changed metal within 4 Å", "neighbours": "O at 2.04, 2.07, 2.12, 2.17 and 2.18 Å; nearest metal Zn at 2.98 Å", "from_the_defect_Å": 2.54, "in_the_perfect_film": "O at 2.02, 2.06, 2.09, 2.17 and 2.25 Å; nearest metal Zn at 2.99 Å", "moved_from_there_Å": 0.08, "initial-state_shift_in_r²SCAN_eV": 0.26, "of_which_the_change_from_the_perfect_film_eV": 0.44, "shift_with_the_hole_eV": {"r²SCAN": 0.31, "LAK": 0.29, "HSE06": 0.35}}], "other_atoms_within_4_Å": {"columns": "the atom (and its neighbours), its distance from the defect in Å, its initial-state shift in r²SCAN, and the change in that from the perfect film, in eV", "rows": ["O 135 (In2Ga) 1.81 0.34 0.37", "Ga 54 (4 O) 2.46 -0.14 0.17", "O 132 (InGaZn2) 2.50 0.05 0.10", "In 8 (6 O) 2.53 0.28 0.33", "Zn 65 (5 O, was 4 O) 2.72 0.41 0.24", "O 161 (In2GaZn) 2.94 0.07 0.08", "O 148 (InGa2) 3.12 -0.29 0.04", "O 110 (In3Zn) 3.20 0.24 0.43", "O 126 (In4) 3.24 -0.07 0.06", "In 35 (6 O) 3.27 -0.27 0.15", "O 136 (In4) 3.40 -0.18 0.17", "In 30 (4 O) 3.48 -0.10 0.16", "Ga 49 (5 O) 3.67 -0.04 0.06", "O 96 (In3Zn) 3.73 0.36 0.09", "O 87 (In2Ga) 3.76 0.20 0.03", "O 137 (In3) 3.92 -0.35 0.05"]}, "initial-state_shifts_in_r²SCAN_of_the_cell's_101_O_other_than_a_hydroxyl's": {"mean_change_from_the_perfect_film_of_the_10_within_4_Å_eV": 0.14, "greatest_eV": {"here": 0.91, "at_the_same_sites_in_the_perfect_film": 0.87}, "number_over_+0.8_eV": {"here": 1, "at_the_same_sites_in_the_perfect_film": 1}}, "rough_addition_to_the_shifts_beside_the_defect_if_it_were_alone,_with_no_background_or_free_carriers,_as_a_point_charge_in_the_film's_calculated_static_permittivity_eV": 0.18, "mean_seconds_for_one_hole_on_16_vCPUs,_with_the_last_two_starting_from_r²SCAN's_orbitals": {"the start in PBEsol": 359, "r²SCAN": 534, "LAK": 580, "HSE06": 2717}, "run_times": ["r²SCAN ground state, with core levels and field gradients, in VASP, 2 runs (174 to 175 atoms): 924 to 1,180 s each on 16 vCPUs (AMD EPYC).", "single points with a core hole in r²SCAN, then LAK, then HSE06, in VASP, 2 runs (175 atoms): 3,878 to 4,506 s each on 16 vCPUs (AMD EPYC).", "LAK ground state, with core levels and field gradients, in VASP (175 atoms): 556 s on 16 vCPUs (AMD EPYC).", "HSE06 ground state, with core levels and field gradients, in VASP (175 atoms): 2,048 s on 16 vCPUs (Intel Xeon)."]}